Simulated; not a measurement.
{"formula": "CsKCoCl4", "space_group": "P2_1/m", "property": "magnetic ground state among collinear orders", "method": {"name": "r²SCAN+U+rVV10 (U = 2.3 eV on Co)", "program": "dft", "known_error": "On oxides and halides with a U in our tests, it told rightly whether a magnet has a net moment or is an antiferromagnet in 158 of 184, missed measured ordered moments by 0.3 μB on average, and gave an order to 10 of 11 that really have none. Its competing phases and elements may have used any of our builds. Put on one zero, their energies agreed within 0.13 meV per atom in nine of ten, but about one magnetic run in fifty ended in another state."}, "notes": ["The moments are spins alone, and a site's is that within a sphere whose radius is about 0.4 of its atom's shortest bond.", "A label such as Cl1 counts that element's sites, in the structure's order.", "In our tests on five chlorides and bromides, the gap in r²SCAN with a U was up to 1.5 eV too narrow."], "caution": "Some of these results are doubtful; see the notes after them.", "values": {"magnetic_order": "antiferromagnetic", "kind_of_order_is_decided_in_this_method": true, "net_moment_μB_per_formula_unit": 0.0, "site_moments_μB": {"Co": [2.56, -2.56], "Cl1": [0.04, -0.04], "Cl2": [0.05, -0.05], "Cl3": [0.05, -0.05]}, "list_of_orders": [{"order": "the ground state's order (spins opposed in half of the Co–Co pairs at 5.84 Å, half at 6.33 Å and all at 6.35 Å)", "energy_meV_per_magnetic_atom": -1.1}, {"order": "spins opposed in half of the Co–Co pairs at 5.84 Å, half at 6.33 Å and none at 6.35 Å", "energy_meV_per_magnetic_atom": -1.1}, {"order": "spins opposed in all of the Co–Co pairs at 5.84 Å, all at 6.33 Å and none at 6.35 Å", "energy_meV_per_magnetic_atom": -0.4}, {"order": "spins opposed in none of the Co–Co pairs at 5.84 Å, all at 6.33 Å and all at 6.35 Å", "energy_meV_per_magnetic_atom": -0.4}, {"order": "parallel spins", "energy_meV_per_magnetic_atom": 0}]}, "structure": {"cell": {"a": 6.354, "b": 7.101, "c": 9.912, "beta": 113.02}, "sites": [["Cs", "2e", 0.1555, 0.25, 0.4038], ["K", "2e", 0.3064, 0.25, 0.9732], ["Co", "2e", 0.6706, 0.25, 0.7873], ["Cl", "2e", 0.8616, 0.25, 0.0359], ["Cl", "2e", 0.8973, 0.25, 0.6607], ["Cl", "4f", 0.5541, 0.4911, 0.2649]], "relaxed_in": "r²SCAN+U+rVV10 (U = 2.3 eV on Co)", "starting_structure": "a calculated one from the Alexandria database"}, "ground_state": {"method": "r²SCAN+U+rVV10", "program": "dft", "energy_above_hull_meV_per_atom": 9}, "notes_on_the_results": {"notes": ["By their coarse meshes of k-points, the list's energies can be several meV off.", "Spins are opposed in half of the Co–Co pairs at 5.84 Å and in half at 6.33 Å. The spins form (111) layers 1.5 to 2.1 Å apart, two up and two down.", "This is the lowest state found from 16 collinear starts. The list's distances and energies, per Co, are from rougher runs with fewer k-points, on the structure relaxed from parallel spins. With the full k-points, and relaxed only where that promised a gain, this state lies 1.1 meV per Co below parallel spins. Relaxing this order promised next to no gain, so its structure is the one to which the parallel start relaxed. The list leaves out further states, from −0.3 up.", "The electrons with a U may settle in several states, and this is the lowest that a search found in this cell."]}}